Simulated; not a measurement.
{"film": "amorphous TeO₂", "guest": "Ni", "charge": "+2", "method": "Plane-wave PAW DFT in our DFT code, at Γ, in fixed periodic cells with one added atom of the guest. Many starts were proposed by a learned potential, and r²SCAN found every structure here, with a cutoff of 330 eV, coarse grids and a held total spin. Energies are single points at those structures, with a free spin and the program's search for lower electronic states, in r²SCAN, r²SCAN+rVV10 and PBEsol at 570 eV, and in HSE06 and DD-PBE0 at 510 eV. (The cutoffs are smooth, and the program's warnings quote their upper ends, 10% higher.) Another method may prefer another site, spin or path than r²SCAN's. DD-PBE0 is PBE0 with 1/ε∞ of exact exchange, here 0.22. A full shell with a wide gap was tested for a magnetic state only in r²SCAN. There is no spin–orbit coupling, and no thermal or zero-point term. A cell's highest filled and lowest empty Kohn–Sham levels are given where they lie at the guest, shifted for its images, which can put them outside the gap.", "cells": "The film is modelled by 6 periodic cells, with no surface, which were chosen from 8 for a low energy and a wide gap. First the learned potential PET-MAD-S 1.6 quenched them from the melt at a median rate of about 50 K/ps, with springs to keep hot anions from pairing. r²SCAN, in an earlier build of our DFT code, then aged each by keeping whichever of over 100 local disturbances lowered it, and r²SCAN+rVV10 relaxed it to zero stress. This record uses 2 of them.", "check_against_measurements": "This film and charge haven't been checked. In the method's main check, which it missed, singly charged ions' barriers in SiO₂ and As₂Se₃ were about a quarter too low. Six looser comparisons were from 56% too low to 31% too high, and four disputed or doubtful measurements were missed by factors of 2 to 9.", "known_errors": "Cells' barriers scatter by a median 21% of their mean. A missed chain leaves a barrier too high, and a missed site too low. Searched twice as hard from another seed, 11 barriers under 2.8 eV moved by a mean of 7% (37% at worst). Higher ones are usually too high: 11 moved by a mean of 12% (39% at worst), mostly downwards. The RPA, at r²SCAN's structures, differed from 113 full shells' barriers by a mean of 4%, and VASP's r²SCAN from 14 barriers by 1%. In cells four times as large, 9 barriers at charge +1 moved by a mean of 1.4%, and 3 other saddles weren't found again. Real films have rarer and deeper traps, and other defects, than a few small cells do.", "film_alone": {"atoms_in_a_cell": {"O": 68, "Te": 34}, "density_g_per_cm3": 5.61, "r²SCAN_permittivity_at_Γ_as_a_median_of_three_cells": {"static": 24.56, "optical": 4.49}, "gap_at_Γ_eV": {"r²SCAN": 3.12, "r²SCAN+rVV10": 3.09, "PBEsol": 2.74, "HSE06": 3.91, "DD-PBE0": 4.42}}, "definitions": "A cell's barrier is the highest top on the lowest chain of hops found that takes the guest from its lowest site to a site at least 10 Å away, and counts from the lowest site. The search, in r²SCAN, pulled the guest from the low sites in many directions, ran elastic bands between some of them, converged the saddles that mattered, and relaxed to both sides of each. The other methods were run only at the first site and r²SCAN's one or two highest tops, so they can miss their own highest. It's that atom's own barrier, with no field and no other defect. The charge is the whole cell's, and the barrier has no correction for its images. The film's strain energy is that of its atoms as they stand, with the guest taken away, over the untouched film. Its lasting change compares the last site with the first, each emptied and relaxed. Two of the film's atoms count as bonded up to 0.33 Å over their covalent radii's sum, unless both are Si, Ge, B or P and they share two or more N, O or C neighbours. A bond is listed as broken or made only if their distance also changes by over 0.5 Å, and a metal's contacts with metals, Si or Ge aren't listed.", "this_charge's_mean_energy_over_the_stablest_at_mid-gap_eV": {"r²SCAN": 0.0, "HSE06": 0.0}, "mean_barrier_eV": {"r²SCAN": 1.78, "r²SCAN+rVV10": 1.79, "PBEsol": 1.49, "HSE06": 1.73, "DD-PBE0": 1.72}, "methods_spread_percent_of_r²SCAN's": 17, "methods_agree_on_the_cells'_order": true, "rates": {"about": "log₁₀ of the rate a second of such a move, from each method's mean barrier, with an assumed prefactor of 10¹³ a second, no field, and the film and the charge unchanged. An error of 0.2 eV is 1.5 powers of ten at 400 °C.", "100 °C": {"r²SCAN": -11.0, "r²SCAN+rVV10": -11.2, "PBEsol": -7.1, "HSE06": -10.4, "DD-PBE0": -10.2, "r²SCAN's_slowest_and_fastest_cells": [-14.7, -7.4]}, "400 °C": {"r²SCAN": -0.3, "r²SCAN+rVV10": -0.4, "PBEsol": 1.8, "HSE06": 0.0, "DD-PBE0": 0.1, "r²SCAN's_slowest_and_fastest_cells": [-2.3, 1.7]}}, "by_cell": {"cell 1": {"search": "5 paths that a learned potential proposed, 806 pulls (233 of them drawing together atoms of the film that had lost a bond) and 20 bands met 242 sites and 76 converged saddles, in 24,191 force calls, of which the last 7,642 gained little or nothing. It had gone on from a lower site that was found after it first ended.", "barrier_eV": {"r²SCAN": 1.51, "r²SCAN+rVV10": 1.5, "PBEsol": 1.28, "HSE06": 1.53, "DD-PBE0": 1.52}, "r²SCAN": {"lowest_site": {"film's_bonds_changed": {"broken": {"Te–O": 3}, "made": {"Te–O": 3}}, "neighbours_Å": "O 1.93, O 1.94, O 1.94, O 1.97", "guest's_Bader_charge_e": 1.28, "cell's_moment_μB": 2.0, "guest's_Hirshfeld_moment_μB": 1.65, "highest_filled_level": {"over_the_film's_valence_edge_eV": -0.07, "share_on_the_guest": 0.52}, "lowest_empty_level": {"over_the_film's_valence_edge_eV": 2.24}, "film's_strain_energy_eV": 1.95, "atoms_within_3.6_Å_of_the_guest_xyz": "O 0.55 -1.35 -1.27; O -0.77 -1.20 1.31; O 1.47 0.54 1.16; O -0.36 1.94 0.11; Te 1.18 2.30 1.64; Te -2.97 -1.12 -0.05; Te 2.99 -0.41 -1.13; Te 0.42 -2.06 2.48; Te -0.36 -2.96 -1.74; O -0.32 2.18 2.82; O -2.48 2.03 -1.60; O -1.86 -1.89 -2.42"}, "highest_top": {"distance_from_the_lowest_site_Å": 7.4, "film's_bonds_changed_since_then": {"broken": {"Te–O": 4}, "made": {"Te–O": 3}}, "neighbours_Å": "O 1.95, O 1.99, O 1.99, O 2.03, O 2.24, O 2.46", "guest's_Bader_charge_e": 1.29, "cell's_moment_μB": 2.0, "guest's_Hirshfeld_moment_μB": 1.65, "highest_filled_level": {"over_the_film's_valence_edge_eV": -0.11, "share_on_the_guest": 0.28}, "lowest_empty_level": {"over_the_film's_valence_edge_eV": 2.09, "share_on_the_guest": 0.75}, "film's_strain_energy_eV": 2.94, "atoms_within_3.6_Å_of_the_guest_xyz": "O 1.91 0.30 -0.22; O 0.56 -1.89 -0.28; O -0.99 1.72 0.23; O -1.56 -0.88 0.96; O -1.69 -0.17 -1.46; O 0.61 0.89 2.21; Te -2.67 0.68 -0.08; Te -1.28 -2.49 -0.12; Te 2.62 -1.34 0.47; Te -0.27 2.61 1.90; O 1.16 3.12 0.67; O 1.64 2.38 -1.81"}, "hops": [{"top_is": "the highest point of a pull or a band, as no saddle converged", "neighbours_at_the_top_Å": "O 1.88, O 1.92, O 1.96, O 2.00, Te 2.90", "neighbours_there_Å": "O 1.93, O 2.01, O 2.02, O 2.04, O 2.08", "guest_moves_Å": 2.1, "film's_largest_move_Å": 0.8, "lesser_sites_passed": 1}, {"top_is": "the highest point of a pull or a band, as no saddle converged", "neighbours_at_the_top_Å": "O 1.92, O 1.93, O 1.94, O 1.98", "neighbours_there_Å": "O 1.93, O 1.98, O 2.01, O 2.06, O 2.10", "guest_moves_Å": 1.6, "film's_largest_move_Å": 0.9, "lesser_sites_passed": 2}, {"neighbours_at_the_top_Å": "O 1.86, O 1.93, O 1.95, O 2.12", "neighbours_there_Å": "O 1.91, O 1.95, O 1.97, O 2.01", "guest_moves_Å": 2.5, "film's_largest_move_Å": 1.5, "lesser_sites_passed": 3}, {"neighbours_at_the_top_Å": "O 1.95, O 1.99, O 1.99, O 2.03, O 2.24, O 2.46", "neighbours_there_Å": "O 1.96, O 2.00, O 2.00, O 2.03, O 2.03", "guest_moves_Å": 5.2, "film's_largest_move_Å": 1.4, "lesser_sites_passed": 10}, {"neighbours_at_the_top_Å": "O 1.96, O 1.97, O 1.98, O 1.99", "neighbours_there_Å": "O 1.94, O 2.00, O 2.03, O 2.07, O 2.17", "guest_moves_Å": 0.8, "film's_largest_move_Å": 1.0, "lesser_sites_passed": 1}, {"neighbours_at_the_top_Å": "O 1.93, O 1.99, O 2.03, O 2.14, O 2.42", "neighbours_there_Å": "O 1.94, O 1.99, O 2.05, O 2.08, O 2.25", "guest_moves_Å": 0.8, "film's_largest_move_Å": 0.7}], "film's_bonds_changed_at_the_end": {"broken": {"Te–O": 3}, "made": {"Te–O": 7}}, "lasting_change_in_the_film_eV": -0.02}}, "cell 2": {"search": "346 pulls and 17 bands met 186 sites and 33 converged saddles, in 14,434 force calls, of which the last 3,909 gained little or nothing.", "barrier_eV": {"r²SCAN": 2.05, "r²SCAN+rVV10": 2.08, "PBEsol": 1.69, "HSE06": 1.92, "DD-PBE0": 1.93}, "r²SCAN": {"lowest_site": {"film's_bonds_changed": {"broken": {"Te–O": 4}, "made": {"Te–O": 2}}, "neighbours_Å": "O 1.96, O 2.05, O 2.06, O 2.06, O 2.08, O 2.14", "guest's_Bader_charge_e": 1.34, "cell's_moment_μB": 2.0, "guest's_Hirshfeld_moment_μB": 1.65, "highest_filled_level": {"over_the_film's_valence_edge_eV": -0.17, "share_on_the_guest": 0.25}, "film's_strain_energy_eV": 2.78, "atoms_within_3.6_Å_of_the_guest_xyz": "O -1.38 -0.61 1.25; O -0.37 -1.26 -1.57; O 0.68 1.22 1.52; O 1.20 0.81 -1.47; O 1.35 -1.20 1.03; O -1.77 0.89 -0.80; Te 2.73 0.04 1.03; Te -2.86 -0.68 -0.59; Te 0.92 -1.02 -2.86; O -0.60 3.17 -0.34; O 2.36 -1.61 -1.73; Te 0.44 3.05 1.30; Te -1.19 -0.75 3.06; O -1.56 2.55 1.90"}, "highest_top": {"distance_from_the_lowest_site_Å": 7.3, "film's_bonds_changed_since_then": {"broken": {"Te–O": 3}, "made": {"Te–O": 4}}, "neighbours_Å": "O 1.84, O 1.91, O 1.99, Te 2.67", "guest's_Bader_charge_e": 1.17, "cell's_moment_μB": 2.0, "guest's_Hirshfeld_moment_μB": 1.56, "highest_filled_level": {"over_the_film's_valence_edge_eV": -0.14, "share_on_the_guest": 0.24}, "lowest_empty_level": {"over_the_film's_valence_edge_eV": 1.66, "share_on_the_guest": 0.78}, "film's_strain_energy_eV": 3.11}, "hops": [{"top_eV": 1.63, "neighbours_at_the_top_Å": "O 1.89, O 1.90, O 2.06, O 2.15, Te 2.78", "next_site_eV": 0.56, "neighbours_there_Å": "O 1.92, O 1.96, O 1.97, O 1.99", "guest_moves_Å": 4.6, "film's_largest_move_Å": 0.9, "lesser_sites_passed": 3}, {"top_eV": 2.05, "neighbours_at_the_top_Å": "O 1.84, O 1.91, O 1.99, Te 2.67", "next_site_eV": 1.0, "neighbours_there_Å": "O 1.90, O 1.98, O 2.04, O 2.07, O 2.20", "guest_moves_Å": 4.8, "film's_largest_move_Å": 1.4, "lesser_sites_passed": 5}, {"top_eV": 1.27, "neighbours_at_the_top_Å": "O 1.95, O 1.96, O 2.02, O 2.06, Te 2.75", "next_site_eV": 0.63, "neighbours_there_Å": "O 1.95, O 1.98, O 1.99, O 2.02, O 2.06", "guest_moves_Å": 0.6, "film's_largest_move_Å": 1.1, "lesser_sites_passed": 1}, {"top_eV": 0.85, "top_is": "a site with next to no barrier beside it", "neighbours_at_the_top_Å": "O 1.90, O 1.91, O 1.94, O 1.96", "next_site_eV": 0.85, "neighbours_there_Å": "O 1.90, O 1.91, O 1.94, O 1.96", "guest_moves_Å": 0.8, "film's_largest_move_Å": 0.4}], "film's_bonds_changed_at_the_end": {"broken": {"Te–O": 4}, "made": {"Te–O": 4}}, "lasting_change_in_the_film_eV": -0.08}}}, "run_times": ["further relaxations at one charge, in r²SCAN at the searches' cutoff, in our DFT code, 2 runs (103 atoms): 179 to 199 s each on one H100.", "a stretch of the search for hops, in r²SCAN at the searches' cutoff, in our DFT code, 6 runs (103 atoms): 1,006 to 3,216 s each on one H100.", "searches for saddles and their ends with a learned potential, and not DFT, 2 runs (103 atoms): 553 to 678 s each on one shared H100.", "saddles from proposed paths, in r²SCAN at the searches' cutoff, in our DFT code (103 atoms): 207 s on one H100.", "relaxations of the film with the guest taken out, in r²SCAN at the searches' cutoff, in our DFT code, 3 runs (102 atoms): 360 to 630 s each on 4 vCPUs (AMD EPYC 9755).", "single points in r²SCAN, with the search for lower states, in our DFT code, 9 runs (102 to 103 atoms): 74 to 1,336 s each on 8 vCPUs (AMD EPYC 9755).", "bands that could complete a lower chain, in r²SCAN at the searches' cutoff, in our DFT code, 3 runs (103 atoms): 94 to 154 s each on one H100.", "single points in r²SCAN, then r²SCAN+rVV10, then PBEsol, with the search for lower states, in our DFT code, 5 runs (103 atoms): 451 to 499 s each on 8 vCPUs (AMD EPYC 9755).", "single points in HSE06, then DD-PBE0, with the search for lower states, in our DFT code, 5 runs (103 atoms): 27 to 40 s each on one H100."]}